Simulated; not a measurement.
{"subject": "A step of wet etching: the Ta–O bond of TaO(OH)₂–OTaO(OH)₂, attacked in water by HBr, with 3 further water molecules", "context": "The cluster is a free molecule that stands for one site of Ta₂O₅, with no lattice to hold it. A metal starts with at most four neighbours here, fewer than it has in many solids, and so may react far more easily than its film. Its levels include its uptake of water, which is taken to be fast, so they aren't like for like with a nonmetal's. It can take up only the case's own few waters, which it shares with any second metal, so it may still have too few. The etchant is met in hydrobromic acid. Clusters and etchants are crossed systematically, so this needn't be a workable etch, and one step's rate isn't a film's etch rate.", "cluster_smiles": "[O]=[Ta]([OH])([OH])[O:2][Ta:1](=[O])([OH])[OH]", "etchant_smiles": "[BrH:3]", "numbered_atoms": "1 is the centre, 2 leaves it, and 3 or an atom like it attacks. Protons on N, O, S and halogens are free to move, so the names are of the starting forms.", "total_charge": 0, "method": {"search": "A learned potential (OrbMol-v2), with a correction for the solvent that we fitted to DFT, searched at random for the complexes, intermediates and saddles, with protons passing directly or by way of the other molecules. It kept only paths on which the named etchant breaks the named bond, though a water may bind the centre too, and which leave the cluster's other bonds whole. So an attack by another of the molecules, on another bond or on a capping group may be faster. It also left out structures with a further bridge to a metal, which can be much lower. Most of that search ran on a quicker network that we taught to copy the potential, which then refined the lowest. A second search tried more of the waters on each metal, and other ways of sharing them and their protons, at the minima and saddles of the likelier paths, and a third did so again at those that then seemed to decide the barrier. DFT converged those that seemed clearly lower, and ωB97M-V chose among them. B3LYP-D4 binds each of a metal's ligands about 10 kJ/mol more weakly than ωB97M-V. That, and its liking for H₃O⁺, were then allowed for in choosing those forms, the paths and the side wells. All structures are closed shells, so no path by way of radicals, or of the solid's own electrons and holes, was searched.", "structures_and_vibrations": "B3LYP-D4 in PySCF, in a C-PCM continuum of water with SMD's radii (but at least 2 Å for metals), then converged the lowest candidates, followed each saddle downhill to both its ends by relaxations in short steps, and gave the vibrations, by differences of its forces. Its basis is def2-SVP on H to F, and def2-TZVP on heavier atoms without the main groups' f functions, with diffuse functions on N, chalcogens and halogens. Every structure, vibration and energy here is from DFT or beyond. ", "energies": "Final energies are single points by PySCF, in the def2-TZVPD basis with density fitting, in SMD's continuum of water at 25 °C, with SMD18's radii for Br and I and at least 2 Å for each metal. Elements past Kr have def2's scalar-relativistic core potentials, and there is no other relativity, no spin–orbit coupling and no counterpoise correction. The second continuum is C-PCM, with 1.2 times the van der Waals radii (1.32 Å for H, and at least 2.4 Å for metals) and no surface tensions. The values in a vacuum are on the same structures. There most ions with two or more negative charges don't bind their last electrons, which only the basis holds in. CCSD(T) is a composite estimate of its basis limit in a vacuum, with ωB97M-V's solvation energy added: Hartree–Fock in quadruple zeta, MP2's correlation extrapolated from triple and quadruple zeta (both by PySCF), and Psi4's DLPNO-CCSD(T) less its local MP2 in triple zeta, with its normal cut-offs, but for a tight one on pairs and looser ones on triples. The bases are jun-cc-pV(n+d)Z for H, B to F and Al to Cl, cc-pwCVnZ for the d block, and aug-cc-pwCVnZ less its highest diffuse shell for the heavier p block, with core potentials from Cu on. The d block's outer cores and the heavier p block's d shells are correlated, and other cores are frozen. On 14 small reactions of ours, the local approximation was 0.014 eV (0.6% of their mean size) from canonical CCSD(T) on average, and at most 0.04 eV (3%), and bound every complex a little too weakly.", "charges_and_bond_orders": "Charges, Wiberg's bond orders (both in intrinsic atomic orbitals) and frontier levels are ωB97M-V's in SMD. Atoms are numbered by their lines in that point's own structure, and angles are in degrees.", "free_energies": "A free energy adds to each method's energy the zero-point and thermal terms of a rigid rotor and harmonic oscillator, with Grimme's free-rotor entropy for soft modes, at 1 mol/L. Each state is the lowest arrangement that was found for it, with no symmetry number or entropy of conformers, so values are for one bond. Changes of conformer and of hydrogen bonds, the moves of protons away from an intermediate's centre or within the reactants' and products' complexes, and a metal's uptake of water are all taken to be fast.", "barriers_and_rates": "The barrier is the largest rise in free energy along the path, from the separate reactants, their complex, or any intermediate that is reached before that rise's top. B3LYP-D4, with estimated thermal terms, judges which minima off the path are so reached. But where such a minimum seemed deep enough to raise the barrier, and its way in lay within about 30 kJ/mol of that top, ωB97M-V at 25 °C settles it for all methods. Every method's barrier is along the path that is lowest by ωB97M-V, which needn't be its own lowest. Rates are Eyring's, with no tunnelling or recrossing. The continuum is that of pure water at 25 °C at every temperature, which is a rough stand-in for a hot or concentrated bath, and its own entropy is counted in the energy. Bringing molecules together costs a gas's entropy here, so a barrier from the separate reactants probably grows too fast with temperature, by roughly 15 kJ/mol in 100 K, and these rates give no reliable activation energy."}, "known_errors": "These calculations missed their check against measurements, in every method. On 31 measured rates of molecules in water, ωB97M-V's barriers are 13 kJ/mol (17%) off on average, which is over a hundredfold in rate. It orders 49 of 53 clearly different pairs of molecules' rates rightly, but its differences are about as far off as the measured ones are large. Against 19 etch rates of Si, Ge and their compounds, each taken as one site's barrier, it's 27 kJ/mol (30%) off, and orders only 16 of 21 clear pairs rightly, so it doesn't predict selectivities. Its 22 activation energies are 30 kJ/mol (51%) too low on average. No molecule tested an oxidation, fluoride's attack on Si, or any bond of Si or Ge but Si–O, and nothing tested HfO₂, ZrO₂, a low-k film or any III–V compound but AlN. For metals, ωB97M-V's barriers are 15 kJ/mol (29%) too low on average for eight exchanges on dissolved Al and Ga. Against nine etch rates of metals' oxides they are 44 (54%) too low, and order only 8 of 14 clear pairs rightly. In our own tests, three new searches in place of the one, with an earlier and less thorough way of following them up, moved 102 barriers by 4 kJ/mol (6%) on average, 13 of them by over 10, and by at most 26. Converging and vibrating the structures again in a triple-zeta basis on every atom moved 21 smaller cases' barriers by 1.2 kJ/mol (1.4%) on average, and by at most 4. The forces leave out the grid's response. Adding it, on a finer grid, moved 34 structures' free energies by 0.3 kJ/mol on average (0.4% of a typical barrier), and by at most 3.", "separate_reactants": {"about": "The zero of every level is the cluster alone at 1 mol/L, and the etchant together with its waters at 1 mol/L, each in the continuum. That leaves out the coming together of Br⁻ and H₃O⁺ from a dilute bath, whose free energy is +25 kJ/mol by ωB97M-V at 1 mol/L, from three waters round each. Its metal has taken up no more water there, so the other levels include any that it then binds.", "cluster": {"centre": "Ta6", "centre's_charge": 2.02, "centre's_neighbours": [{"atoms": "Ta6–O5", "group": "O(Ta), which leaves", "length_ang": 1.925, "bond_order": 0.86, "charge": -0.82, "hydrogen_bonds_accepted": 0}, {"atoms": "Ta6–O7", "group": "O", "length_ang": 1.758, "bond_order": 1.72, "charge": -0.82, "hydrogen_bonds_accepted": 0, "angle_from_the_leaving_atom": 108}, {"atoms": "Ta6–O8", "group": "OH", "length_ang": 1.923, "bond_order": 0.92, "charge": -0.82, "hydrogen_bonds_accepted": 0, "angle_from_the_leaving_atom": 110}, {"atoms": "Ta6–O9", "group": "OH", "length_ang": 1.923, "bond_order": 0.91, "charge": -0.82, "hydrogen_bonds_accepted": 0, "angle_from_the_leaving_atom": 110}], "highest_filled_eV": -11.182, "lowest_empty_eV": 0.544}, "etchant_with_its_waters": {"molecules": "Br⁻ + H₃O⁺ + 2 H₂O", "highest_filled_eV": -9.061}}, "mechanism": "binding first: the metal takes a new group, beside its waters or in place of one, and the bond breaks afterwards", "lowest_path_found": [{"point": "the reactants' complex", "molecules": "Ta₂H₁₁O₁₀⁺ + Br⁻", "free_energy_at_25_C_kJ_per_mol": {"ωB97M-V": -90.4, "PBE0-D3(BJ)": -68.7, "r²SCAN-D4": -82.5, "LC-ωPBE-D3(BJ)": -88.6, "ωB97M-V in C-PCM": -122.1}, "energy_without_thermal_terms_by_ωB97M-V_kJ_per_mol": -158.5, "centre": "Ta6", "centre's_charge": 1.99, "centre's_neighbours": [{"atoms": "Ta6–O5", "group": "O(Ta), which leaves", "length_ang": 1.957, "bond_order": 0.77, "charge": -0.81, "hydrogen_bonds_accepted": 0}, {"atoms": "Ta6–O7", "group": "OH", "length_ang": 1.981, "bond_order": 0.75, "charge": -0.82, "hydrogen_bonds_accepted": 1, "angle_from_the_leaving_atom": 88}, {"atoms": "Ta6–O8", "group": "O", "length_ang": 1.772, "bond_order": 1.63, "charge": -0.8, "hydrogen_bonds_accepted": 1, "angle_from_the_leaving_atom": 104}, {"atoms": "Ta6–O9", "group": "OH", "length_ang": 1.947, "bond_order": 0.88, "charge": -0.82, "hydrogen_bonds_accepted": 0, "angle_from_the_leaving_atom": 147}, {"atoms": "Ta6–O12", "group": "OH₂", "length_ang": 2.193, "bond_order": 0.37, "charge": -0.69, "hydrogen_bonds_accepted": 0, "angle_from_the_leaving_atom": 80}]}, {"point": "saddle 1", "what": "Between the two ends of its descents, Ta6–Br10 forms.", "unstable_mode_per_cm": "43i", "that_mode_mostly_changes": ["Ta6–Br10"], "free_energy_at_25_C_kJ_per_mol": {"ωB97M-V": -48.0, "PBE0-D3(BJ)": -23.0, "r²SCAN-D4": -39.0, "LC-ωPBE-D3(BJ)": -46.2, "ωB97M-V in C-PCM": -79.3}, "energy_without_thermal_terms_by_ωB97M-V_kJ_per_mol": -120.0, "centre": "Ta6", "centre's_charge": 1.96, "centre's_neighbours": [{"atoms": "Ta6–O5", "group": "OH(Ta), which leaves", "length_ang": 2.069, "bond_order": 0.54, "charge": -0.8, "hydrogen_bonds_accepted": 0}, {"atoms": "Ta6–O7", "group": "OH₂", "length_ang": 2.181, "bond_order": 0.38, "charge": -0.71, "hydrogen_bonds_accepted": 0, "angle_from_the_leaving_atom": 76}, {"atoms": "Ta6–O8", "group": "OH", "length_ang": 1.937, "bond_order": 0.89, "charge": -0.81, "hydrogen_bonds_accepted": 0, "angle_from_the_leaving_atom": 149}, {"atoms": "Ta6–O9", "group": "O", "length_ang": 1.764, "bond_order": 1.68, "charge": -0.75, "hydrogen_bonds_accepted": 1, "angle_from_the_leaving_atom": 102}, {"atoms": "Ta6–Br10", "group": "Br", "length_ang": 3.704, "bond_order": 0.06, "charge": -0.81, "hydrogen_bonds_accepted": 2, "angle_from_the_leaving_atom": 58}, {"atoms": "Ta6–O12", "group": "OH", "length_ang": 1.938, "bond_order": 0.9, "charge": -0.82, "hydrogen_bonds_accepted": 0, "angle_from_the_leaving_atom": 90}]}, {"point": "intermediate 1", "what": "an intermediate with the bond whole, and a new group other than water on the metal", "molecules": "Ta₂H₁₁O₁₀Br", "free_energy_at_25_C_kJ_per_mol": {"ωB97M-V": -81.0, "PBE0-D3(BJ)": -49.8, "r²SCAN-D4": -68.3, "LC-ωPBE-D3(BJ)": -82.0, "ωB97M-V in C-PCM": -132.5}, "energy_without_thermal_terms_by_ωB97M-V_kJ_per_mol": -147.9, "centre": "Ta6", "centre's_charge": 1.91, "centre's_neighbours": [{"atoms": "Ta6–O5", "group": "OH(Ta), which leaves", "length_ang": 2.141, "bond_order": 0.46, "charge": -0.8, "hydrogen_bonds_accepted": 0}, {"atoms": "Ta6–O7", "group": "OH", "length_ang": 1.965, "bond_order": 0.79, "charge": -0.78, "hydrogen_bonds_accepted": 1, "angle_from_the_leaving_atom": 83}, {"atoms": "Ta6–O8", "group": "OH", "length_ang": 1.925, "bond_order": 0.96, "charge": -0.78, "hydrogen_bonds_accepted": 0, "angle_from_the_leaving_atom": 177}, {"atoms": "Ta6–O9", "group": "OH", "length_ang": 1.965, "bond_order": 0.81, "charge": -0.8, "hydrogen_bonds_accepted": 1, "angle_from_the_leaving_atom": 87}, {"atoms": "Ta6–Br10", "group": "Br", "length_ang": 2.743, "bond_order": 0.52, "charge": -0.61, "hydrogen_bonds_accepted": 0, "angle_from_the_leaving_atom": 89}, {"atoms": "Ta6–O12", "group": "OH", "length_ang": 1.92, "bond_order": 0.96, "charge": -0.77, "hydrogen_bonds_accepted": 0, "angle_from_the_leaving_atom": 87}]}, {"point": "saddle 2", "what": "Between the two ends of its descents, Ta6–O5 breaks.", "unstable_mode_per_cm": "81i", "that_mode_mostly_changes": ["O5–Ta6"], "free_energy_at_25_C_kJ_per_mol": {"ωB97M-V": -40.0, "PBE0-D3(BJ)": -15.7, "r²SCAN-D4": -30.4, "LC-ωPBE-D3(BJ)": -40.8, "ωB97M-V in C-PCM": -82.6}, "energy_without_thermal_terms_by_ωB97M-V_kJ_per_mol": -107.3, "centre": "Ta6", "centre's_charge": 1.82, "centre's_neighbours": [{"atoms": "Ta6–O5", "group": "OH(Ta), which leaves", "length_ang": 3.028, "bond_order": 0.05, "charge": -0.81, "hydrogen_bonds_accepted": 0}, {"atoms": "Ta6–O7", "group": "OH", "length_ang": 1.997, "bond_order": 0.7, "charge": -0.8, "hydrogen_bonds_accepted": 1, "angle_from_the_leaving_atom": 78}, {"atoms": "Ta6–O8", "group": "O", "length_ang": 1.753, "bond_order": 1.77, "charge": -0.76, "hydrogen_bonds_accepted": 0, "angle_from_the_leaving_atom": 172}, {"atoms": "Ta6–O9", "group": "OH", "length_ang": 1.957, "bond_order": 0.83, "charge": -0.83, "hydrogen_bonds_accepted": 1, "angle_from_the_leaving_atom": 63}, {"atoms": "Ta6–Br10", "group": "Br", "length_ang": 2.679, "bond_order": 0.58, "charge": -0.58, "hydrogen_bonds_accepted": 0, "angle_from_the_leaving_atom": 84}, {"atoms": "Ta6–O12", "group": "OH", "length_ang": 2.03, "bond_order": 0.65, "charge": -0.84, "hydrogen_bonds_accepted": 1, "angle_from_the_leaving_atom": 79}]}, {"point": "the products' complex", "molecules": "TaH₈O₆⁺ + TaH₃O₄Br⁻", "free_energy_at_25_C_kJ_per_mol": {"ωB97M-V": -53.3, "PBE0-D3(BJ)": -34.7, "r²SCAN-D4": -46.8, "LC-ωPBE-D3(BJ)": -54.7, "ωB97M-V in C-PCM": -93.2}, "energy_without_thermal_terms_by_ωB97M-V_kJ_per_mol": -118.7, "centre": "Ta6", "centre's_charge": 1.86, "centre's_neighbours": [{"atoms": "Ta6–O5", "group": "OH(Ta), which leaves", "length_ang": 3.785, "bond_order": 0, "charge": -0.76, "hydrogen_bonds_accepted": 0}, {"atoms": "Ta6–O7", "group": "OH", "length_ang": 2.002, "bond_order": 0.7, "charge": -0.84, "hydrogen_bonds_accepted": 1}, {"atoms": "Ta6–O8", "group": "O", "length_ang": 1.772, "bond_order": 1.63, "charge": -0.76, "hydrogen_bonds_accepted": 1}, {"atoms": "Ta6–O9", "group": "OH", "length_ang": 1.982, "bond_order": 0.74, "charge": -0.79, "hydrogen_bonds_accepted": 1}, {"atoms": "Ta6–Br10", "group": "Br", "length_ang": 2.683, "bond_order": 0.59, "charge": -0.58, "hydrogen_bonds_accepted": 0}, {"atoms": "Ta6–O12", "group": "OH", "length_ang": 1.94, "bond_order": 0.9, "charge": -0.81, "hydrogen_bonds_accepted": 0}]}], "barrier": {"at_25_C_kJ_per_mol": {"ωB97M-V": 60.9, "PBE0-D3(BJ)": 56.2, "r²SCAN-D4": 60.5, "LC-ωPBE-D3(BJ)": 61.7, "ωB97M-V in C-PCM": 79.1}, "range_over_the_methods_kJ_per_mol": 22.9, "that_range_as_percent_of_ωB97M-V's_barrier": 38, "by_ωB97M-V_it_runs": "from intermediate 2, a side well that is reached more easily than that top, to saddle 2", "its_parts_by_ωB97M-V_kJ_per_mol": {"energy_in_a_vacuum": 95.7, "the_continuum": -39.7, "zero_point_energy": 1.8, "thermal_enthalpy": -3.4, "minus_T_times_entropy": 6.4}, "the_same_rise_by_the_structures'_B3LYP-D4_kJ_per_mol": 57.9}, "rates": [{"celsius": 25, "barrier_by_ωB97M-V_kJ_per_mol": 60.9, "log10_of_the_rate_per_second_with_1_mol_per_L_of_etchant_with_its_parts_together": {"ωB97M-V": 2.1, "PBE0-D3(BJ)": 2.9, "r²SCAN-D4": 2.2, "LC-ωPBE-D3(BJ)": 2.0, "ωB97M-V in C-PCM": -1.1}}, {"celsius": 80, "barrier_by_ωB97M-V_kJ_per_mol": 62.2, "log10_of_the_rate_per_second_with_1_mol_per_L_of_etchant_with_its_parts_together": {"ωB97M-V": 3.7, "PBE0-D3(BJ)": 4.4, "r²SCAN-D4": 3.7, "LC-ωPBE-D3(BJ)": 3.6, "ωB97M-V in C-PCM": 0.9}}], "other_minima": [{"point": "intermediate 2", "what": "an intermediate with the bond whole, and a new group other than water on the metal", "molecules": "Ta₂H₁₁O₁₀Br", "free_energy_at_25_C_kJ_per_mol": {"ωB97M-V": -100.9, "PBE0-D3(BJ)": -71.9, "r²SCAN-D4": -91.0, "LC-ωPBE-D3(BJ)": -102.5, "ωB97M-V in C-PCM": -158.4}, "energy_without_thermal_terms_by_ωB97M-V_kJ_per_mol": -163.3, "centre": "Ta6", "centre's_charge": 1.88, "centre's_neighbours": [{"atoms": "Ta6–O5", "group": "O(Ta), which leaves", "length_ang": 1.915, "bond_order": 0.94, "charge": -0.79, "hydrogen_bonds_accepted": 0}, {"atoms": "Ta6–O7", "group": "OH₂", "length_ang": 2.223, "bond_order": 0.35, "charge": -0.72, "hydrogen_bonds_accepted": 0, "angle_from_the_leaving_atom": 82}, {"atoms": "Ta6–O8", "group": "OH", "length_ang": 1.912, "bond_order": 0.98, "charge": -0.77, "hydrogen_bonds_accepted": 0, "angle_from_the_leaving_atom": 99}, {"atoms": "Ta6–O9", "group": "OH", "length_ang": 1.93, "bond_order": 0.93, "charge": -0.79, "hydrogen_bonds_accepted": 0, "angle_from_the_leaving_atom": 163}, {"atoms": "Ta6–Br10", "group": "Br", "length_ang": 2.695, "bond_order": 0.57, "charge": -0.59, "hydrogen_bonds_accepted": 0, "angle_from_the_leaving_atom": 89}, {"atoms": "Ta6–O12", "group": "OH", "length_ang": 1.983, "bond_order": 0.75, "charge": -0.79, "hydrogen_bonds_accepted": 1, "angle_from_the_leaving_atom": 86}]}], "net_reaction": {"about": "That bond's reaction with the neutral reagent, between separate molecules in the continuum with no explicit water, each at 1 mol/L but for water, which is pure. Against eight measured equilibria, ωB97M-V's net reactions are 28 kJ/mol (109%) too favourable for the four in which HF replaces a borate's OH, and 6 (47%) off on average for the rest.", "smiles": "Br + [O]=[Ta]([OH])([OH])[O][Ta](=[O])([OH])[OH] >> [O]=[Ta]([OH])([OH])[Br] + [O]=[Ta]([OH])([OH])[OH]", "free_energy_at_25_C_kJ_per_mol": {"ωB97M-V": -7.9, "PBE0-D3(BJ)": -13.5, "r²SCAN-D4": -10.9, "LC-ωPBE-D3(BJ)": -4.4, "CCSD(T)": -5.7, "ωB97M-V in C-PCM": -8.7}, "energy_without_thermal_terms_by_ωB97M-V_kJ_per_mol": -5.0}, "other_saddles_or_held_points": {"about": "These are the structures' own B3LYP-D4 energies, with no thermal terms, above the reactants' complex. None is on the paths above.", "list": [{"between": ["the reactants' complex", "intermediate 2"], "is_a_saddle": true, "energy_kJ_per_mol": 30.2, "changing_bonds_ang": ["Ta–Br 3.56"]}, {"between": ["the products' complex", "an intermediate with the bond whole, and a new group other than water on the metal"], "is_a_saddle": true, "energy_kJ_per_mol": 60.1, "changing_bonds_ang": ["O–Ta 2.96"]}, {"between": ["the reactants' complex", "the products' complex"], "is_a_saddle": true, "energy_kJ_per_mol": 74.3, "changing_bonds_ang": ["O–Ta 3.07", "Ta–Br 3.23"]}, {"between": ["an intermediate with the bond whole, and a new group other than water on the metal", "a side reaction's product"], "is_a_saddle": true, "energy_kJ_per_mol": 76.6, "changing_bonds_ang": ["O–Ta 2.64", "Ta–Br 3.53"]}]}, "starts_in_the_search": 10330, "series": ["MO(OH)₂–OMO(OH)₂, in which what changes is the element M", "TaO(OH)₂–OTaO(OH)₂ with each etchant"], "structures_ang": {"the separate cluster": ["O -0.142 1.440 -2.378", "Ta -0.532 1.682 -0.681", "O -2.404 2.093 -0.513", "O 0.510 3.146 0.005", "O -0.118 0.062 0.274", "Ta 0.558 -1.716 0.570", "O 1.246 -2.305 -0.937", "O -0.866 -2.887 1.118", "O 1.922 -1.690 1.924", "H -3.028 2.115 -1.255", "H 1.171 3.635 -0.509", "H -1.169 -3.655 0.610", "H 2.852 -1.922 1.772"], "the reactants' complex": ["O 1.515 -0.332 -1.453", "Ta 1.113 1.412 -0.049", "O 0.423 2.373 -1.537", "O 0.930 2.747 1.321", "O -0.484 0.416 0.335", "Ta -1.205 -1.404 0.384", "O 0.007 -1.778 1.906", "O -0.417 -2.220 -0.977", "O -2.646 -2.581 0.955", "Br -2.570 2.024 -2.666", "O 1.941 -0.020 1.475", "O -2.869 -0.352 -0.581", "O 2.988 1.723 -0.374", "H -0.499 2.294 -1.900", "H 0.083 2.962 1.742", "H 3.780 1.167 -0.401", "H -3.374 -2.338 1.547", "H 2.831 -0.383 1.344", "H 0.205 -2.692 2.162", "H 1.334 -0.774 1.731", "H -3.655 -0.855 -0.851", "H -2.747 0.405 -1.229", "H 0.898 -1.110 -1.402", "H 2.419 -0.684 -1.481"], "saddle 1": ["O 2.111 -0.231 -2.999", "Ta 1.416 -0.206 -1.205", "O -0.329 -0.915 -1.863", "O 0.279 1.694 -1.526", "O 0.400 -0.148 0.689", "Ta -1.457 0.488 1.343", "O -1.898 -1.284 0.150", "O -3.150 0.063 2.184", "O -1.826 1.780 0.200", "Br 0.804 -1.490 3.509", "O 2.195 -1.840 -0.608", "O -0.623 1.420 2.824", "O 2.767 1.006 -0.582", "H -0.808 -0.501 -2.597", "H -0.556 1.814 -0.996", "H -2.830 -1.453 -0.062", "H 2.174 -2.256 0.267", "H -3.297 -0.720 2.738", "H -1.362 -1.270 -0.713", "H 0.778 2.523 -1.441", "H -0.142 0.860 3.466", "H 0.842 -0.635 1.434", "H 1.668 -0.662 -3.746", "H 2.841 1.964 -0.466"], "intermediate 1": ["O 2.297 -0.088 -3.023", "Ta 1.679 0.064 -1.201", "O 3.115 1.173 -0.564", "O 2.481 -1.580 -0.535", "O 0.578 -0.085 0.651", "Ta -1.406 0.178 1.413", "O -1.891 -0.942 -0.128", "O -3.225 0.333 2.022", "O -1.447 1.873 0.420", "Br -0.380 1.839 3.339", "O 0.382 1.441 -1.523", "O -0.979 -1.173 2.709", "O 0.005 -1.285 -1.913", "H 3.083 2.142 -0.595", "H 2.162 -2.305 0.020", "H -0.496 -1.207 3.546", "H -1.230 2.741 0.791", "H -3.875 0.951 1.654", "H -0.787 -1.236 -1.299", "H -0.359 1.699 -0.925", "H -2.824 -1.109 -0.331", "H 1.048 -0.704 1.231", "H 1.829 -0.494 -3.767", "H 0.239 -2.223 -1.992"], "saddle 2": ["O -1.921 -1.014 -2.415", "Ta -0.874 -1.487 -0.876", "O 0.657 -0.170 -1.762", "O -2.170 -2.642 -0.047", "O -1.320 0.032 0.245", "Ta 0.516 2.221 1.245", "O 1.653 0.590 1.434", "O 1.488 3.448 2.036", "O -0.776 1.478 2.513", "Br -1.395 3.862 0.332", "O 0.110 -2.967 -1.623", "O 1.038 2.135 -0.715", "O 0.647 -1.673 0.704", "H 0.825 0.759 -1.364", "H -2.853 -2.315 0.559", "H 1.073 -0.804 1.021", "H -0.817 1.752 3.442", "H 1.521 -0.569 -1.951", "H 2.599 0.660 1.234", "H 0.885 -3.488 -1.371", "H 0.758 2.843 -1.314", "H -1.369 0.119 1.213", "H -1.632 -0.446 -3.145", "H 1.358 -2.325 0.604"], "the products' complex": ["O -2.301 -1.869 -2.151", "Ta -0.801 -1.823 -0.936", "O -0.128 0.066 -1.945", "O -1.135 -3.469 0.013", "O -1.558 -0.606 0.285", "Ta 0.649 2.349 1.137", "O -1.146 1.626 1.651", "O 0.910 2.064 -0.593", "O 1.367 0.629 1.810", "Br -0.744 4.637 0.988", "O 0.496 -2.616 -2.134", "O 2.136 3.431 1.754", "O 1.024 -1.469 0.281", "H 0.439 -0.041 -2.724", "H -1.682 -3.514 0.813", "H 1.143 -0.668 0.881", "H 1.302 0.420 2.756", "H 0.251 0.833 -1.415", "H -1.923 2.202 1.682", "H 1.373 -2.334 -2.432", "H 2.155 4.000 2.538", "H -1.422 0.232 0.809", "H -2.296 -2.396 -2.965", "H 1.890 -1.683 -0.100"], "intermediate 2": ["O -3.054 1.265 -0.322", "Ta -1.735 -0.003 -0.918", "O -0.070 -1.370 -1.677", "O -1.489 0.755 -2.694", "O -0.214 0.937 -0.102", "Ta 1.503 1.003 0.743", "O 0.693 -0.783 1.788", "O 2.157 2.637 -0.004", "O 3.028 0.596 1.854", "Br 0.369 2.343 2.787", "O -1.591 -1.169 0.740", "O 2.104 -0.241 -0.680", "O -2.984 -1.351 -1.586", "H -0.150 -2.289 -1.374", "H -0.961 0.384 -3.415", "H -3.244 -2.190 -1.180", "H 3.280 -0.081 2.497", "H -1.966 -2.061 0.768", "H 0.736 -0.862 2.753", "H 2.901 3.179 0.299", "H 0.826 -1.050 -1.361", "H 2.956 -0.692 -0.576", "H -0.253 -1.020 1.477", "H -2.841 2.063 0.185"]}, "run_times": ["search by a learned potential (OrbMol-v2) plus a model of solvation (24 atoms): 854 s on 32 vCPUs (AMD EPYC).", "convergence of saddles, with the descents to their ends, by B3LYP-D4 in C-PCM water, in PySCF, 7 runs (24 atoms): 869 to 2,115 s each on 16 vCPUs (AMD EPYC, Intel Xeon).", "relaxation of the lowest candidates by B3LYP-D4 in C-PCM water, in PySCF, 5 runs (24 atoms): 572 to 1,132 s each on 16 vCPUs (AMD EPYC, Intel Xeon).", "search by a learned potential (OrbMol-v2) plus a model of solvation, 6 runs (11 to 24 atoms): 127 to 1,295 s each on 16 vCPUs (AMD EPYC).", "vibrations by B3LYP-D4 in C-PCM water, in PySCF, 8 runs (24 atoms): 698 to 1,118 s each on 32 vCPUs (AMD EPYC, Intel Xeon).", "def2-TZVPD single points in PySCF, in four functionals in SMD water, and in ωB97M-V also in C-PCM and a vacuum, 9 runs (24 atoms): 703 to 1,132 s each on 8 vCPUs (AMD EPYC, Intel Xeon).", "relaxation of the lowest candidates by B3LYP-D4 in C-PCM water, in PySCF (13 atoms): 449 s on 8 vCPUs (AMD EPYC).", "vibrations by B3LYP-D4 in C-PCM water, in PySCF (13 atoms): 232 s on 16 vCPUs (AMD EPYC).", "relaxation of the lowest candidates by B3LYP-D4 in C-PCM water, in PySCF, 4 runs (2 to 11 atoms): 16 to 141 s each on 4 vCPUs (AMD EPYC).", "vibrations by B3LYP-D4 in C-PCM water, in PySCF, 4 runs (2 to 11 atoms): 7 to 268 s each on 4 vCPUs (AMD EPYC, Intel Xeon).", "search by a learned potential (OrbMol-v2) plus a model of solvation, 3 runs (2 to 8 atoms): 18 to 170 s each on 4 vCPUs (AMD EPYC).", "def2-TZVPD single points in PySCF, in four functionals in SMD water, and in ωB97M-V also in C-PCM and a vacuum, 5 runs (2 to 13 atoms): 16 to 359 s each on 4 vCPUs (AMD EPYC, Intel Xeon)."]}